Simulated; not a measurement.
{"formula": "C18H10Cl2N2O", "space_group": "P-1", "property": "spin–orbit splittings at the band edges", "method": {"name": "r²SCAN with spin–orbit coupling", "program": "dft", "known_error": "In our tests on 11 semiconductors with no atom heavier than tellurium, r²SCAN's split-off energies were typically 5% under the measured ones (in Carrier and Wei, arXiv:cond-mat/0403409), while its gaps are usually too narrow, and its spin splittings have had only one test against measurement (Sakano et al., arXiv:1205.3005)."}, "notes": ["The bands, and so the gap, were made self-consistent with spin–orbit coupling, with no atom moved.", "The crystal has an inversion, which with time reversal keeps every level twofold, so no band's spins are split.", "Coordinates of k are in the reciprocal axes of the conventional cell.", "The remaining notes are on the crystal's structure and ground state.", "In a crystal of molecules, the gap in r²SCAN+rVV10 was typically 35 to 45% narrower than by G₀W₀ in our tests."], "caution": "The crystal's structure or ground state is in some doubt; see the notes after the results.", "values": {"r²SCAN_gap_without_the_coupling_eV": 3.08, "r²SCAN_gap_with_the_coupling_eV": 3.08, "valence_top_at": "zone-boundary point k = (0, 0.5, 0)", "conduction_bottom_at": "zone-boundary point k = (0, 0.5, 0)", "valence_spin_splitting_meV": 0, "valence_spin_splitting_coefficient_α_eV_Å": 0, "conduction_spin_splitting_meV": 0, "conduction_spin_splitting_coefficient_α_eV_Å": 0}, "structure": {"cell": {"a": 6.376, "b": 10.223, "c": 12.476, "alpha": 94.28, "beta": 101.48, "gamma": 109.09}, "sites": [["C", "2i", -0.0357, 0.0221, 0.1178], ["C", "2i", 0.0088, 0.8102, 0.3495], ["C", "2i", 0.0051, 0.2486, 0.4641], ["C", "2i", 0.0906, 0.2346, 0.8607], ["C", "2i", 0.1097, 0.16, 0.7576], ["C", "2i", 0.0464, 0.9242, 0.1726], ["C", "2i", 0.0939, 0.1931, 0.5545], ["C", "2i", 0.0965, 0.2565, 0.3722], ["C", "2i", 0.2341, 0.3917, 0.0359], ["C", "2i", 0.2667, 0.2917, 0.9651], ["C", "2i", 0.274, 0.1446, 0.551], ["C", "2i", 0.2763, 0.2083, 0.3693], ["C", "2i", 0.2903, 0.963, 0.2031], ["C", "2i", 0.3633, 0.1513, 0.4579], ["C", "2i", 0.3827, 0.4485, 0.1384], ["C", "2i", 0.4529, 0.2488, 0.9984], ["C", "2i", 0.3987, 0.6956, 0.8986], ["C", "2i", 0.4327, 0.5961, 0.8284], ["H", "2i", 0.0261, 0.7084, 0.1571], ["H", "2i", 0.0302, 0.3013, 0.3031], ["H", "2i", 0.1333, 0.7133, 0.5315], ["H", "2i", 0.0882, 0.4241, 0.0115], ["H", "2i", 0.2607, 0.1323, 0.7615], ["H", "2i", 0.3454, 0.1006, 0.6193], ["H", "2i", 0.2569, 0.731, 0.8724], ["H", "2i", 0.3504, 0.2166, 0.298], ["H", "2i", 0.4841, 0.1712, 0.9458], ["H", "2i", 0.5024, 0.1134, 0.4552], ["O", "2i", 0.1847, 0.7855, 0.3525], ["N", "2i", 0.1086, 0.9013, 0.9263], ["N", "2i", 0.4868, -0.0044, 0.221], ["Cl", "2i", 0.246, 0.5286, 0.7008], ["Cl", "2i", 0.3355, 0.5724, 0.2228]], "relaxed_in": "r²SCAN+rVV10", "starting_structure": "a measured one from the Crystallography Open Database"}, "ground_state": {"method": "r²SCAN+rVV10", "program": "dft", "energy_above_hull_meV_per_atom": 393, "magnetic_order": "none"}, "notes_on_the_results": {"notes": ["Without the coupling, neither edge is a threefold level that lies clear of the other bands, so no split-off energy is given.", "The remaining notes are on the crystal's structure and ground state.", "The crystal's relaxation moved far from the starting structure.", "Its volume ends 7% smaller and its cell's a ends 6% shorter than in the measured structure from which it began. The calculation leaves out thermal and zero-point expansion."]}, "run_times": {"this_property": ["r²SCAN single point, 2 runs (66 atoms): 9 s (18 k-points) and 35 s (60 k-points) on 16 vCPUs.", "r²SCAN single point with band energies, 3 runs (66 atoms, 18 k-points): from 21 s (bands at 15 k-points) to 44 s (bands at 90 k-points) on 16 vCPUs, summing to 87 s.", "r²SCAN+SOC single point with band energies (66 atoms, 18 k-points, with a search for the band edges over many further k-points): 51 s on 16 vCPUs (Intel Xeon).", "Together these used 49 vCPU-minutes."]}}